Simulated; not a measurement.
{"formula": "Ag2Co3F8", "space_group": "C2/m", "property": "magnetic ground state among collinear orders", "method": {"name": "r²SCAN+U (U = 2.3 eV on Co)", "program": "dft", "known_error": "On oxides and halides with a U in our tests, it told rightly whether a magnet has a net moment or is an antiferromagnet in 158 of 184, missed measured ordered moments by 0.3 μB on average, and gave an order to 10 of 11 that really have none. Its competing phases and elements may have used any of our builds. Put on one zero, their energies agreed within 0.13 meV per atom in nine of ten, but about one magnetic run in fifty ended in another state."}, "notes": ["The moments are spins alone, and a site's is that within a sphere whose radius is about 0.4 of its atom's shortest bond.", "A label such as Co1 counts that element's sites, in the structure's order.", "In our tests on five chlorides and bromides, the gap in r²SCAN with a U was up to 1.5 eV too narrow. We have tested no fluoride, whose gap may be several eV too narrow."], "caution": "Some of these results are doubtful; see the notes after them.", "values": {"magnetic_order": "ferromagnetic", "kind_of_order_is_decided_in_this_method": false, "net_moment_μB_per_formula_unit": 9.0, "magnetisation_T": 0.58, "site_moments_μB": {"Co1": 2.62, "Co2": 2.63, "F1": 0.07, "F2": 0.06, "F3": 0.06}, "list_of_orders": [{"order": "spins opposed in none of the Co2–Co2 pairs at 3.08 Å, none of the Co1–Co2 pairs at 3.14 Å, all of the Co2–Co2 pairs at 5.38 Å and all of the Co1–Co2 pairs at 6.06 Å", "energy_meV_per_magnetic_atom": -0.3}, {"order": "parallel spins", "energy_meV_per_magnetic_atom": 0}, {"order": "spins opposed in none of the Co2–Co2 pairs at 3.08 Å, half of the Co1–Co2 pairs at 3.14 Å, all of the Co2–Co2 pairs at 5.38 Å and half of the Co1–Co2 pairs at 6.06 Å", "energy_meV_per_magnetic_atom": 0.4}, {"order": "spins opposed in all of the Co2–Co2 pairs at 3.08 Å, none of the Co1–Co2 pairs at 3.14 Å, half of the Co2–Co2 pairs at 5.38 Å and half of the Co1–Co2 pairs at 6.06 Å", "energy_meV_per_magnetic_atom": 0.7}]}, "structure": {"cell": {"a": 10.75, "b": 6.272, "c": 5.4, "beta": 93.64}, "sites": [["Ag", "4i", 0.2811, 0, 0.9797], ["Co", "2a", 0, 0, 0], ["Co", "4h", 0, 0.2548, 0.5], ["F", "4i", 0.0975, 0, 0.6758], ["F", "4i", 0.3969, 0, 0.3561], ["F", "8j", 0.0978, 0.226, 0.1914]], "relaxed_in": "r²SCAN+U (U = 2.3 eV on Co)", "starting_structure": "a calculated one from the Alexandria database"}, "ground_state": {"method": "r²SCAN+U", "program": "dft", "energy_above_hull_meV_per_atom": 62}, "notes_on_the_results": {"notes": ["By their coarse meshes of k-points, the list's energies can be several meV off.", "The magnetic order is undecided, since the lowest states are too close to rank with confidence. One of them has opposed spins and no net moment, and the values are for another.", "No state is clearly lower than this one, of those found from 15 collinear starts. The list's distances and energies, per Co, are from rougher runs with fewer k-points, on the structure relaxed from parallel spins. With the full k-points, and relaxed only where that promised a gain, the best other state lies 0.3 meV per Co lower. That is so slight that parallel spins are shown by convention. The gap depends on the order: in r²SCAN+U and on the same k-points, another state, with opposed spins and no net moment, has a gap that is 0.08 eV wider. In the rougher runs, an opposed order at +2.1 meV per Co has a gap in r²SCAN+U that is 0.14 eV wider than parallel spins'. The list leaves out further states, from +0.5 up.", "The electrons with a U may settle in several states, and this is the lowest that a search found in this cell."]}}